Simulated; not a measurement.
{"formula": "Li5AtCl4", "space_group": "P3m1", "property": "electric field gradients and quadrupole couplings", "method": {"name": "r²SCAN", "program": "dft", "known_error": "In our tests on 74 crystals, 83 quadrupole couplings of various elements lay typically 10% from the measured ones, and within 25% four times in five, though small ones can be far off."}, "notes": ["The gradients are for atoms at rest. Vzz is the tensor's principal value of largest size. A coupling is the size of eQVzz/h, for the isotope's tabulated quadrupole moment Q (Stone, IAEA, INDC(NDS)-0833, 2021). A site's number counts its element's sites in the structure's order.", "Spin–orbit coupling is left out, which can move the gradients at and beside At. In our tests it moved some heavy elements' by next to nothing, and Bi's in Bi₂Se₃ by over half.", "We haven't compared a gradient at At1 and At2 with measurement, so the known error doesn't cover it.", "The remaining notes are on the crystal's structure and ground state.", "Nearly all the compounds of At from which the hull is built are copies of like elements' compounds, so a missing competing phase is likelier than usual.", "Spin–orbit coupling, left out unless a result names it, is strong in At. In our r²SCAN tests it raised four astatides' formation energies by 0.2 eV per At atom, lowered KAtF₄'s by as much, and narrowed the astatides' gaps by up to 0.9 eV.", "The gap in r²SCAN is typically 20 to 30% too narrow, by our tests.", "With spin–orbit coupling a gap in r²SCAN is usually too narrow, so it needn't be nearer the real one than the gap without."], "structure": {"cell": {"a": 4.096, "c": 32.189}, "sites": [["Li", "1a", 0, 0, 0], ["Li", "1a", 0, 0, 0.1836], ["Li", "1a", 0, 0, 0.3677], ["Li", "1a", 0, 0, 0.5518], ["Li", "1a", 0, 0, 0.7762], ["Li", "1b", "1/3", "2/3", 0.0915], ["Li", "1b", "1/3", "2/3", 0.2756], ["Li", "1b", "1/3", "2/3", 0.4598], ["Li", "1b", "1/3", "2/3", 0.6433], ["Li", "1b", "1/3", "2/3", 0.8671], ["At", "1a", 0, 0, 0.6852], ["At", "1a", 0, 0, 0.9089], ["Cl", "1a", 0, 0, 0.1099], ["Cl", "1a", 0, 0, 0.2941], ["Cl", "1a", 0, 0, 0.4782], ["Cl", "1b", "1/3", "2/3", 0.0179], ["Cl", "1b", "1/3", "2/3", 0.202], ["Cl", "1b", "1/3", "2/3", 0.3861], ["Cl", "1b", "1/3", "2/3", 0.5703], ["Cl", "1b", "1/3", "2/3", 0.7942]], "relaxed_in": "r²SCAN", "starting_structure": "a guess, made by putting other elements into another crystal's structure, with its cell estimated from like compounds, by learned potentials and a fit to DFT's volumes"}, "values": {"sites": {"Li1": {"Vzz_1e21_V_per_m2": 0.07, "asymmetry": 0.0, "isotope": "7Li", "quadrupole_coupling_size_MHz": 0.067, "highest_NQR_line_MHz": 0.034}, "Li2": {"Vzz_1e21_V_per_m2": 0.0}, "Li3": {"Vzz_1e21_V_per_m2": 0.0}, "Li4": {"Vzz_1e21_V_per_m2": 0.0}, "Li5": {"Vzz_1e21_V_per_m2": 0.071, "asymmetry": 0.0, "isotope": "7Li", "quadrupole_coupling_size_MHz": 0.069, "highest_NQR_line_MHz": 0.035}, "Li6": {"Vzz_1e21_V_per_m2": 0.0}, "Li7": {"Vzz_1e21_V_per_m2": 0.0}, "Li8": {"Vzz_1e21_V_per_m2": 0.0}, "Li9": {"Vzz_1e21_V_per_m2": -0.047, "asymmetry": 0.0, "isotope": "7Li", "quadrupole_coupling_size_MHz": 0.046, "highest_NQR_line_MHz": 0.023}, "Li10": {"Vzz_1e21_V_per_m2": -0.049, "asymmetry": 0.0, "isotope": "7Li", "quadrupole_coupling_size_MHz": 0.048, "highest_NQR_line_MHz": 0.024}, "At1": {"Vzz_1e21_V_per_m2": 38.1, "asymmetry": 0.0}, "At2": {"Vzz_1e21_V_per_m2": 38.2, "asymmetry": 0.0}, "Cl1": {"Vzz_1e21_V_per_m2": -1.02, "asymmetry": 0.0, "Vzz_axis": "along c (towards a neighbouring Li)", "isotope": "35Cl", "quadrupole_coupling_size_MHz": 2.02, "highest_NQR_line_MHz": 1.01}, "Cl2": {"Vzz_1e21_V_per_m2": -1.05, "asymmetry": 0.0, "Vzz_axis": "along c (towards a neighbouring Li)", "isotope": "35Cl", "quadrupole_coupling_size_MHz": 2.07, "highest_NQR_line_MHz": 1.03}, "Cl3": {"Vzz_1e21_V_per_m2": -1.05, "asymmetry": 0.0, "Vzz_axis": "along c (towards a neighbouring Li)", "isotope": "35Cl", "quadrupole_coupling_size_MHz": 2.07, "highest_NQR_line_MHz": 1.04}, "Cl4": {"Vzz_1e21_V_per_m2": -1.51, "asymmetry": 0.0, "Vzz_axis": "along c (towards a neighbouring Li)", "isotope": "35Cl", "quadrupole_coupling_size_MHz": 2.99, "highest_NQR_line_MHz": 1.49}, "Cl5": {"Vzz_1e21_V_per_m2": -1.05, "asymmetry": 0.0, "Vzz_axis": "along c (towards a neighbouring Li)", "isotope": "35Cl", "quadrupole_coupling_size_MHz": 2.07, "highest_NQR_line_MHz": 1.03}, "Cl6": {"Vzz_1e21_V_per_m2": -1.05, "asymmetry": 0.0, "Vzz_axis": "along c (towards a neighbouring Li)", "isotope": "35Cl", "quadrupole_coupling_size_MHz": 2.07, "highest_NQR_line_MHz": 1.04}, "Cl7": {"Vzz_1e21_V_per_m2": -1.05, "asymmetry": 0.0, "Vzz_axis": "along c (towards a neighbouring Li)", "isotope": "35Cl", "quadrupole_coupling_size_MHz": 2.08, "highest_NQR_line_MHz": 1.04}, "Cl8": {"Vzz_1e21_V_per_m2": -1.52, "asymmetry": 0.0, "Vzz_axis": "along c (towards a neighbouring Li)", "isotope": "35Cl", "quadrupole_coupling_size_MHz": 3.01, "highest_NQR_line_MHz": 1.5}}}, "ground_state": {"method": "r²SCAN", "program": "dft", "energy_above_hull_meV_per_atom": 39, "magnetic_order": "none"}, "notes_on_the_results": {"notes": ["By Löwdin's projections, Cl4's p orbital along the axis of Vzz holds 1.94 electrons, and the two across it 1.93 each on average; Cl7's p orbital along the axis of Vzz holds 1.93 electrons, and the two across it 1.93 each on average; Cl8's p orbital along the axis of Vzz holds 1.93 electrons, and the two across it 1.93 each on average. These counts move charge from anions to cations, so they compare only between sites with like neighbours, and to about 0.03 electron. In our tests an imbalance of under 0.2 electron followed the gradient poorly.", "At Li2, Li3, Li4, Li6, Li7 and Li8, Vzz is under 0.005 in size, and is counted as zero."]}, "run_times": {"this_property": ["r²SCAN single point with electric field gradients (20 atoms, 144 k-points): 10 s on 16 vCPUs (Intel Xeon).", "r²SCAN single point (20 atoms, 144 k-points): 15 s on 16 vCPUs (Intel Xeon).", "Together these used 6.7 vCPU-minutes."]}}